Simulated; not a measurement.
{"formula": "InAlP2", "space_group": "P-4m2", "property": "point defect", "of": {"defect": "P vacancy"}, "method": {"name": "DD-RSH-CAM supercell at one k-point, with the atoms relaxed from where r²SCAN left them after a search in PBEsol, and corrected for its size, with r²SCAN's changes of energy in a larger supercell of 96 atoms", "program": "VASP 6.6.1, with our DFT code for the band gap and the permittivities, and pydefect 0.10.1 for the correction", "known_error": "Seven anion vacancies' levels were 0.2 eV from measured ones on average; those tests had no larger supercell and no relaxation in the hybrid."}, "notes": ["The remaining notes are on the crystal's structure and ground state.", "The gap in r²SCAN is typically 20 to 30% too narrow, by our tests."], "caution": "Some of these results are doubtful; see the notes after them.", "values": {"host_band_gap_eV": 2.38, "stable_charges": [3, 1, 0, -1, -2, -3], "transition_levels": [{"charges": "+3/+1", "above_valence_band_eV": 0.17, "below_conduction_band_eV": 2.21}, {"charges": "+1/0", "above_valence_band_eV": 1.58, "below_conduction_band_eV": 0.8}, {"charges": "0/-1", "above_valence_band_eV": 1.9, "below_conduction_band_eV": 0.48}, {"charges": "-1/-2", "above_valence_band_eV": 2.24, "below_conduction_band_eV": 0.14}, {"charges": "-2/-3", "above_valence_band_eV": 2.35, "below_conduction_band_eV": 0.03}], "capture_of_a_carrier": {"charge_before": 0, "captures": "hole", "zero_phonon_line_eV": 1.58, "relaxation_energy_eV": 0.32, "mean_phonon_energy_meV": 26, "huang_rhys_factor": 12.3, "classical_barrier_to_nonradiative_capture_eV": 1.22, "emission_peak_if_radiative_eV": 1.26, "emission_width_at_300_K_eV": 0.32}}, "structure": {"cell": {"a": 4.017, "c": 5.693}, "sites": [["In", "1a", 0, 0, 0], ["Al", "1c", 0.5, 0.5, 0.5], ["P", "2g", 0, 0.5, 0.2725]], "relaxed_in": "r²SCAN", "starting_structure": "a calculated one, made by putting other elements into a structure from the Materials Project or the Crystallography Open Database and relaxing it with the learned potential PET-OMat"}, "ground_state": {"method": "r²SCAN", "program": "our DFT code", "energy_above_hull_meV_per_atom": 14, "magnetic_order": "none"}, "notes_on_the_results": {"notes": ["Charges from +3 to −3 were calculated, in a supercell of 48 atoms whose images lie 10.6 Å apart. There, at one mean-value k-point, away from Γ, VASP relaxed 19 defect structures with PBEsol, and then, with r²SCAN, the best at each charge that the defect held. A relaxation stops, often at its first step in the second functional, once it is predicted to gain under 4 meV more in the first or 8 meV in the second, and that gain is counted. One that runs out of steps may have up to 50 meV left. The size correction (after Kumagai and Oba) uses a static permittivity of 10.9.", "VASP then relaxed the perfect cell and seven of the defect's structures in DD-RSH-CAM, on the same lattice. The perfect cell's atoms moved by up to 0.01 Å, which gained 0.00 eV, and the defect's structures were given the same moves beforehand. The valence-band top is the perfect cell's highest level, moved by r²SCAN's step from its k-point to the true top, and the gap of 2.4 eV is DD-RSH-CAM's by our DFT code. DD-RSH-CAM's share of exact exchange falls from 100% at short range to 12% at long range, which is the inverse of the crystal's electronic permittivity, and is half way between at 0.4 Å.", "With r²SCAN, VASP also relaxed the states that are stable or nearly so in a larger supercell, of 96 atoms whose images lie 13.9 Å apart, and corrected them likewise. That changed their energies by −0.01 eV at +3, +0.08 eV at +2, +0.10 eV at +1, +0.03 eV at 0, +0.25 eV at −1, +0.12 eV at −2 and 0.00 eV at −3. DD-RSH-CAM wasn't run in that cell, and its energies at those charges are given the same changes. A still larger cell might move a level by up to as much again, either way.", "As the Fermi level rises through the gap, the defect's charge goes from +3 to +1, then 0, then −1, then −2, then −3. (+3/+1) lies 0.17 eV above the valence-band top and 2.21 eV below the conduction-band bottom. It takes more than one electron at once (negative U), and there the charge +2 lies 0.22 eV higher. (+1/0) lies 1.58 eV above the valence-band top and 0.80 eV below the conduction-band bottom. (0/−1) lies 1.90 eV above the valence-band top and 0.48 eV below the conduction-band bottom. (−1/−2) lies 2.24 eV above the valence-band top and 0.14 eV below the conduction-band bottom. (−2/−3) lies 2.35 eV above the valence-band top and 0.03 eV below the conduction-band bottom.", "Counting from the valence-band top, the study from r²SCAN's energies, in HSE06's gap of 2.3 eV, has (+3/+1) at 0.04 eV; (+1/0) at 1.47 eV; (0/−1) at 1.84 eV; (−1/−2) at 2.15 eV. That puts (+3/+1) 2.23 eV, (+1/0) 0.80 eV, (0/−1) 0.43 eV and (−1/−2) 0.12 eV below HSE06's conduction-band bottom.", "At a charge of +3, its 2 nearest Al (at first 2.39 Å away) move about 0.6 Å outwards, and its 2 nearest In (at first 2.54 Å away) move about 0.55 Å outwards. At a charge of +1, its 2 nearest Al (at first 2.39 Å away) move about 0.5 Å outwards, and its 2 nearest In (at first 2.54 Å away) move about 0.4 Å inwards. At a charge of 0, with one unpaired electron and 33% of the atoms' spin on one Al, its 2 nearest Al (at first 2.39 Å away) move by up to 0.5 Å outwards, and its 2 nearest In (at first 2.54 Å away) move about 0.4 Å inwards. At a charge of −1, its 2 nearest Al (at first 2.39 Å away) move about 0.3 Å inwards, and its 2 nearest In (at first 2.54 Å away) move about 0.3 Å inwards. At a charge of −2, with one unpaired electron and 49% of the atoms' spin on two Al and two In, its 2 nearest Al (at first 2.39 Å away) move about 0.4 Å inwards, and its 2 nearest In (at first 2.54 Å away) move about 0.4 Å inwards.", "The defect's own relaxation in DD-RSH-CAM gained 0.01 eV at +3, 0.01 eV at +2, 0.01 eV at +1, 0.01 eV at 0, 0.01 eV at −1, 0.01 eV at −2 and 0.02 eV at −3.", "At a charge of 0 the defect can capture a hole from the valence-band top, which frees 1.58 eV. The atoms then move, by 2.8 amu^½ Å in mass-weighted distance, and give 0.32 eV to phonons, so the emission peaks at 1.26 eV. Of that relaxation, 0.05 eV is the correction for the cell's size, mostly for the ions' polarisation beyond it. The motion and its forces are only those within the cell. By the forces that set off that motion, the phonons' mean energy is 26 meV, and so the Huang–Rhys factor is 12. That makes the band 0.22 eV wide at half its height in the cold, and 0.32 eV at 300 K. The two states' parabolas cross 1.2 eV up, which is the classical barrier to capture without light. Any error in DD-RSH-CAM's gap passes into these energies. Stiff modes rule the phonons' mean energy, so the Huang–Rhys factor is a lower bound. This hybrid's light wasn't checked against measurement.", "That near the valence-band top, and at so high a charge, (+3/+1) may not lie in the gap at all, given the error of the correction for the cell's size. That near the conduction-band bottom, and at so high a charge, (−1/−2) and (−2/−3) may not lie in the gap at all, given the error of the correction for the cell's size.", "The charge −2 is stable by only 0.05 eV, which is within this method's error, so it may not be stable at all.", "The remaining notes are on the crystal's structure and ground state.", "Another structure of this formula, one from Alexandria in space group I-42d, lies 14 meV per atom below the crystal."]}, "run_times": {"this_property": ["Our DFT code, r²SCAN DFPT permittivity and Born charges with their ground state (4 atoms, 150 k-points, 700-point k-mesh for the density and further k-points of its own for the field's response): 20 s on 4 vCPUs (AMD EPYC).", "Our DFT code, RPA@r²SCAN dielectric matrix at one q-point with its ground state (4 atoms, 4 k-points, 824 empty bands, 150 eV screening cutoff): 8 s on 4 vCPUs (AMD EPYC).", "Our DFT code, DD-RSH-CAM single point (4 atoms, 108 k-points): 12 s on 16 vCPUs (AMD EPYC).", "Our DFT code, DD-RSH-CAM's screened stand-in single point with band energies (4 atoms, 108 k-points, bands at 2 k-points): 17 s on 16 vCPUs (AMD EPYC).", "Our DFT code, r²SCAN single point (4 atoms, 96 k-points): 8 s on 4 vCPUs (Intel Xeon Platinum 8259CL).", "Our DFT code, HSE06 single point with band energies (4 atoms, 108 k-points, bands at 2 k-points): 9 s on 16 vCPUs (AMD EPYC).", "Our DFT code, r²SCAN single point with band energies (4 atoms, 245 k-points, bands at 4 k-points): 7 s on 4 vCPUs (AMD EPYC 7R43).", "Our DFT code, r²SCAN DFPT Γ-point phonons, permittivity and Born charges with their ground state (4 atoms, 150 k-points, 700-point k-mesh for the density and further k-points of its own for the field's response): 51 s on 4 vCPUs (Intel Xeon).", "pydefect, finite-size charge corrections, 36 runs: 1 to 3 s each on 4 vCPUs (AMD EPYC), summing to 80 s.", "Its runs, timed or not, include those on the perfect crystal, and the semilocal search for the defect's structures."]}}